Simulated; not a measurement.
{"formula": "MgHf2Rh4Zn", "space_group": "R-3m", "property": "optical response and colour of a metal", "method": {"name": "r²SCAN", "program": "dft", "known_error": "In our tests on 21 metals, its reflectance near 633 nm missed the measured one by 4 percentage points in the median, but by 19 to 28 in copper, TiN and AuAl₂, and in an earlier test by 38 in VN."}, "notes": ["The spectrum is that of independent particles, without local fields or spin–orbit coupling. The free electrons' damping isn't calculated, but taken as 0.1 eV. The transitions between bands are smeared by 0.1 eV, and their lifetimes, which would smooth peaks and dips, are left out.", "A reflectance is a flat surface's at normal incidence, and the colour is that of its mirror reflection in daylight. They and ε are means over polarisations. The film is free-standing and has that mean ε, and the sunlight is AM1.5G. The sphere is far smaller than the wavelength, and a value for a range is a mean over photon energy. The dip is the lowest clear local minimum from 390 to 750 nm, and its place is only rough.", "The lowest plasmon is taken as the first energy at which ε₁ rises through zero with an ε₂ under 2, or under 5 if that zero is sharp. The strongest peak of energy loss can lie far higher. Over 8 eV ε₁ often grazes zero, so the plasmon can be many eV wide, and another zero could have counted. Its energy hasn't been tested against measurement."], "values": {"unscreened_plasma_energy_of_free_electrons_eV": 2.93, "polarisation_of_plasmon_and_onset": "none, as they are those of the mean ε", "lowest_plasmon_eV": 13.77, "interband_onset_eV": null, "reflectance_percent": {"450 nm": 45, "550 nm": 35, "633 nm": 59, "650 nm": 61}, "permittivity_at_633_nm": {"ε1": -6.6, "ε2": 12}, "dip_in_reflectance": {"wavelength_nm": 520, "reflectance_percent": 30}, "interband_ε2": {"0.5 eV": 70, "0.75 eV": 62, "1 eV": 52, "1.25 eV": 41, "1.5 eV": 26, "2 eV": 11, "3 eV": 12, "5 eV": 13}, "plasmonic_quality_−ε1/ε2_at_633_nm": 0.53, "colour_CIELAB": {"L*": 70, "a*": 21, "b*": -2, "C*": 21}, "sunlight_absorbed_by_an_opaque_piece_percent": 42, "daylight_through_a_10_nm_film_percent": 44, "width_of_hyperbolic_range_eV": 0.0, "absorption_of_a_small_sphere_in_water_um2_per_um3": {"400 to 700 nm": 18, "700 to 1350 nm": 4.6}, "mean_interband_ε2_from_800_to_2500_nm": 50}, "structure": {"cell": {"a": 4.437, "c": 21.763}, "sites": [["Mg", "3a", 0, 0, 0], ["Hf", "6c", 0, 0, 0.2483], ["Rh", "6c", 0, 0, 0.1252], ["Rh", "6c", 0, 0, 0.3753], ["Zn", "3b", 0, 0, 0.5]], "relaxed_in": "r²SCAN", "starting_structure": "a calculated one from the Alexandria database"}, "ground_state": {"method": "r²SCAN", "program": "dft", "energy_above_hull_meV_per_atom": 3, "magnetic_order": "none"}, "notes_on_the_results": {"notes": ["The mean ε₁ first rises through zero at 0.40 eV, but with an ε₂ of 90 that is too damped to count as a plasmon. The lowest zero that is sharp, or has little loss, is the plasmon at 13.77 eV.", "Up to 8 eV, the mean ε₂ of the transitions between bands has local peaks of 15 at 2.7 eV and 17 at 4.0 eV. It is already over 1 at 0.3 eV, the lowest energy that is looked at, so no onset is given. A clear window, in which it stays under 1 just above the plasmon, is looked for only where the plasmon lies under 5 eV.", "Between 0.5 and 5 eV, a small sphere of it in water absorbs with its most prominent peak at 2.19 eV, where its cross-section for each volume is 27 μm² per μm³ and ε is −1.2 + 8.0i. By 5 eV that cross-section has risen further, to 38. The sphere's plasmon needs ε₁ near −3.5 and a small ε₂."]}, "run_times": {"this_property": ["r²SCAN single point with independent-particle optics (8 atoms, 500 k-points, 140 bands, k·p interpolation between the k-points): 78 s on 4 vCPUs (AMD EPYC)."]}}